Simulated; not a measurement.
{"formula": "Rh2IrPd", "space_group": "R-3m", "property": "Mössbauer parameters", "of": {"nucleus": "193Ir"}, "method": {"name": "r²SCAN", "program": "dft", "known_error": "These runs use's own PAW data, which differ from the ground state's."}, "notes": ["Spin–orbit coupling is left out, which can move the gradients at and beside Ir. In our tests it moved some heavy elements' by next to nothing, and Bi's in Bi₂Se₃ by over half."], "values": {"sites": {"Ir": {"isomer_shift_mm_per_s": 0.48, "quadrupole_splitting_mm_per_s": 0.69, "Vzz_1e21_V_per_m2": 4.5, "asymmetry": 0, "Vzz_axis": "along c"}}}, "structure": {"cell": {"a": 2.714, "c": 26.573}, "sites": [["Rh", "6c", 0, 0, 0.252], ["Ir", "3a", 0, 0, 0], ["Pd", "3b", 0, 0, 0.5]], "relaxed_in": "r²SCAN", "starting_structure": "a calculated one from the Alexandria database"}, "ground_state": {"method": "r²SCAN", "program": "dft", "energy_above_hull_meV_per_atom": 39, "magnetic_order": "none"}, "notes_on_the_results": {"notes": ["The parameters are for atoms at rest. Velocities are for the γ ray of 73 keV. The splitting has the sign of eQVzz, for the ground level's tabulated quadrupole moment Q of +751 mb (Stone, IAEA, INDC(NDS)-0833, 2021).", "By Löwdin's projections in the DFT code, Ir's d orbitals hold 7.80 electrons, and dxy + dx²−y² − (dxz + dyz)/2 − dz² is +0.03, with z along the axis of Vzz. These counts move charge from anions to cations, so they compare only between sites with like neighbours, and to about 0.03 electron. A positive imbalance makes Vzz more positive, but uneven p orbitals, which aren't counted, often outweigh it.", "The isomer shift is against Ir metal, from the density at the nucleus by a straight line that is fitted to the measured shifts of 7 sites. So few sites make the known error itself unsure, and five of them are complex ions, which we calculated in salts of our own choice."]}, "run_times": {"this_property": ["r²SCAN single point with electric field gradients (4 atoms, 21,296 k-points): 1.7 min on 4 vCPUs (Intel Xeon).", "r²SCAN single point with electric field gradients on a coarser k-mesh as a check (4 atoms, 8,192 k-points): 46 s on 4 vCPUs (Intel Xeon).", "r²SCAN single point (4 atoms, 3,456 k-points): 24 s on 4 vCPUs (AMD EPYC).", "Together these used 12 vCPU-minutes."]}}